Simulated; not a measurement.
{"formula": "CaSn4Te5", "space_group": "I4/mmm", "property": "Bader charges", "method": {"name": "r²SCAN+rVV10, with Bader's analysis of the density", "program": "our DFT code", "known_error": "In our tests on over 100 crystals, our DFT code's and VASP's mean charges of an element differed by 0.01 e in the median, and by about 0.3 e at most, in perchlorates, where our DFT code's match a calculation with all the electrons."}, "notes": ["Sites are numbered by element in the order of the structure's list, and are given only where an element's atoms differ by 0.05 e or more.", "A Bader charge is not an oxidation state: in a salt it's usually smaller, and in an alloy it also counts how the atoms share the space.", "Our own script averages the atoms' charges, and gives any maximum of the density on a bond between two like atoms of a non-metal or metalloid to those atoms.", "The values leave out spin–orbit coupling.", "The remaining notes are on the crystal's structure and ground state.", "The ground state's two gaps alone don't show whether spin–orbit coupling has inverted the bands.", "With spin–orbit coupling a gap in r²SCAN+rVV10 is usually too narrow, unless the bands are inverted, so it needn't be nearer the real one than the gap without."], "caution": "The crystal's structure or ground state is in some doubt; see the notes after the results.", "structure": {"cell": {"a": 4.479, "c": 31.822}, "sites": [["Ca", "2a", 0, 0, 0], ["Sn", "4e", 0, 0, 0.2007], ["Sn", "4e", 0, 0, 0.3997], ["Te", "2b", 0, 0, 0.5], ["Te", "4e", 0, 0, 0.1003], ["Te", "4e", 0, 0, 0.3]], "relaxed_in": "r²SCAN+rVV10", "starting_structure": "a calculated one, made by putting other elements into a structure from the Materials Project or the Crystallography Open Database and relaxing it with the learned potential PET-OMat"}, "values": {"mean_charges_e": {"Ca": 1.47, "Sn": 0.7, "Te": -0.85}, "charges_of_unlike_sites_e": {"Te1": -1.22, "Te2": -0.83, "Te3": -0.7}, "mean_basin_volumes_Å3": {"Ca": 14.9, "Sn": 25.8, "Te": 40.2}}, "ground_state": {"method": "r²SCAN+rVV10", "program": "our DFT code", "energy_above_hull_meV_per_atom": 10, "magnetic_order": "none"}, "notes_on_the_results": {"notes": ["The remaining notes are on the crystal's structure and ground state.", "In r²SCAN+rVV10, a gap as narrow as this crystal's is often half the real one, or less."]}, "run_times": {"this_property": ["Our DFT code, r²SCAN+rVV10 single point with Bader charges (10 atoms, 144 k-points): 30 s on 4 vCPUs (AMD EPYC)."]}}